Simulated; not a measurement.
{"title": "Be dissolved in Ta₂C", "series": ["Be in conducting carbides, between the sites", "Be in conducting carbides, on a metal's site", "Be in conducting carbides, on a non-metal's site", "Guests in Ta₂C, between the sites", "Guests in Ta₂C, on the C site", "Guests in Ta₂C, on the Ta site"], "method": "Plane-wave PAW DFT in our DFT code, in a neutral periodic cell of the ideal crystal, of fixed size, at 0 K, with no zero-point energy or spin–orbit coupling. The learned potential PET-OMat-S 1.0 proposed starting structures, and gives none of the values. r²SCAN relaxed them with quicker settings: a 2×2×2 k-mesh, a smearing of 0.2 eV, coarser grids, larger cores for a host's late metals, and plane waves that fade out around 390 eV. r²SCAN's energies are single points at those structures, on a 6×6×6 mesh (interpolated from a coarser one) with that cutoff at 390 eV and a search for lower electronic and magnetic states, and are extrapolated from a smearing of 0.1 eV to none. PBEsol, RPBE and optB86b-vdW gave single points on the coarse mesh, with spin only where r²SCAN has moments and with those structures stretched to each one's own lattice, and take r²SCAN's correction for the mesh. Tantalum has 13 valence electrons.", "definitions": "A solution energy is that of putting one guest atom in the crystal, and is positive where that costs energy. The guest comes from hexagonal close-packed Be. A removed host atom goes to a reservoir at either of two limits. Each is where the host meets that pure element (body-centred cubic Ta; diamond) or, if that comes first, where the other element's vacancies cost nothing. Each method has its own limits, which are named as in r²SCAN. These are outer bounds, which ignore antisites, the host's other compounds and any that the guest would form. A relaxation volume is by how much the defect would swell the crystal at a fixed shape (which the bulk modulus also assumes), from the cell's pressure. The strain energy is roughly what that swelling would take off the solution energy, and hasn't been taken off. A route's highest saddle includes the making of any vacancy, and so is its activation energy in equilibrium, along its easiest direction. Routes and sites that aren't listed aren't compared, and may be lower.", "known_errors": "These solution energies haven't been checked against measurements. Interstitials' barriers in compounds haven't been checked against measurements. In compounds, activation energies were on average 51% off the measured ones, and 9 of 10 were too high. That misses our mark for the values. In tests, a final mesh 1.6 times as dense moved 9 solution energies by 0.03 eV on average (0.9% of their size, and 0.06 eV at most). Cells of twice the size moved 15 solution energies by 0.05 eV on average (1.4% of their size, and 0.19 eV at most). VASP in our DFT code's place moved 9 solution energies by 0.01 eV on average (0.3% of their size, and 0.03 eV at most).", "host": {"name": "Ta₂C", "structure": "anti-CdI₂ type", "space_group": "P-3m1 (164)", "r²SCAN lattice constants, Å": [3.11, 3.11, 4.942], "r²SCAN bulk modulus, GPa": 270, "supercell": "108 sites, at least 11.85 Å from their images", "formation energy, eV per atom": {"r²SCAN": -0.73, "PBEsol": -0.67, "RPBE": -0.66, "optB86b-vdW": -0.66}, "r²SCAN mean Bader charges, e": {"Ta": 1.0, "C": -2.01}, "r²SCAN chemical potentials, in eV from the pure elements'": {"Ta-rich": {"Ta": 0.0, "C": -2.19}, "C-rich": {"Ta": -1.1, "C": 0.0}}}, "sites": {"on the Ta site": {"solution energy, eV": {"against pure Ta": {"r²SCAN": 3.34, "PBEsol": 3.39, "RPBE": 3.22, "optB86b-vdW": 3.29}, "Ta-rich": {"r²SCAN": 3.34, "PBEsol": 3.39, "RPBE": 3.22, "optB86b-vdW": 3.29}, "C-rich": {"r²SCAN": 2.24, "PBEsol": 2.39, "RPBE": 2.22, "optB86b-vdW": 2.3}}, "agreement": "r²SCAN, PBEsol, RPBE and optB86b-vdW put its value against pure Ta from 3.22 to 3.39 eV, a spread of 5% of r²SCAN's value.", "in r²SCAN": {"guest's nearest atoms' distances, Å": {"C": [2.12, 2.12, 2.12]}, "guest's Bader charge, e": 1.27, "guest's Bader volume, Å³": 4.9, "guest's moment, μB": 0.0, "relaxation volume, Å³": -4.3, "those distances in the perfect crystal, Å": {"C": [2.19, 2.19, 2.19]}, "guest's distance from the site, Å": 0.13, "largest move of a host atom, Å": 0.06, "strain energy of the fixed cell, eV": 0.01, "atoms around the guest (x y z from it, Å)": "C -1.56 -0.90 1.13; C 1.56 -0.90 1.13; C 0.00 1.80 1.13; Ta 0.00 -1.76 2.36; Ta 1.53 0.88 2.36; Ta -1.53 0.88 2.36; Ta -1.53 -2.64 -0.13; Ta 1.53 -2.64 -0.13; Ta -3.05 -0.01 -0.13; Ta 3.05 -0.01 -0.13; Ta 1.52 2.65 -0.13; Ta -1.52 2.65 -0.13; Ta 0.00 -1.79 -2.55; Ta -1.55 0.90 -2.55; Ta 1.55 0.90 -2.55"}}, "on the C site": {"solution energy, eV": {"against pure C": {"r²SCAN": 3.42, "PBEsol": 3.54, "RPBE": 3.3, "optB86b-vdW": 3.43}, "Ta-rich": {"r²SCAN": 1.23, "PBEsol": 1.54, "RPBE": 1.32, "optB86b-vdW": 1.44}, "C-rich": {"r²SCAN": 3.42, "PBEsol": 3.54, "RPBE": 3.3, "optB86b-vdW": 3.43}}, "agreement": "r²SCAN, PBEsol, RPBE and optB86b-vdW put its value against pure C from 3.30 to 3.54 eV, a spread of 7% of r²SCAN's value.", "in r²SCAN": {"guest's nearest atoms' distances, Å": {"Ta": [2.26, 2.26, 2.26, 2.26, 2.26, 2.26]}, "guest's Bader charge, e": 0.39, "guest's Bader volume, Å³": 5.3, "guest's moment, μB": 0.0, "relaxation volume, Å³": 4.1, "those distances in the perfect crystal, Å": {"Ta": [2.19, 2.19, 2.19, 2.19, 2.19, 2.19]}, "guest's distance from the site, Å": 0.0, "largest move of a host atom, Å": 0.07, "strain energy of the fixed cell, eV": 0.01, "atoms around the guest (x y z from it, Å)": "Ta -1.60 -0.92 1.30; Ta 1.60 0.92 -1.30; Ta 0.00 -1.85 -1.30; Ta -1.60 0.92 -1.30; Ta 0.00 1.85 1.30; Ta 1.60 -0.92 1.30; C -1.56 -2.70 0.00; C 3.12 0.00 0.00; C -3.12 0.00 0.00; C 1.56 -2.70 0.00; C 1.56 2.70 0.00; C -1.56 2.70 0.00"}}, "added, as an interstitial": {"solution energy, eV": {"r²SCAN": 1.93, "PBEsol": 1.62, "RPBE": 1.71, "optB86b-vdW": 1.7}, "agreement": "r²SCAN, PBEsol, RPBE and optB86b-vdW put it from 1.62 to 1.93 eV, a spread of 16% of r²SCAN's value.", "in r²SCAN": {"form": "The guest lies off the sites, 2.17 Å from the nearest.", "guest's nearest atoms' distances, Å": {"Ta": [2.26, 2.26, 2.26, 2.26, 2.26, 2.26], "C": [2.5, 2.51]}, "guest's Bader charge, e": -0.2, "guest's Bader volume, Å³": 7.4, "guest's moment, μB": 0.0, "relaxation volume, Å³": 8.4, "atoms around the guest (x y z from it, Å)": "Ta 0.00 1.86 -1.29; Ta -1.61 0.93 1.29; Ta -1.61 -0.93 -1.29; Ta 1.61 0.93 1.29; Ta 0.00 -1.86 1.29; Ta 1.61 -0.93 -1.29; C 0.00 0.00 -2.50; C 0.00 0.00 2.51", "strain energy of the fixed cell, eV": 0.04}}}, "compared": {"Ta-rich": {"lowest of these sites": {"r²SCAN": "C site", "PBEsol": "C site", "RPBE": "C site", "optB86b-vdW": "C site"}, "each route's highest saddle over the guest on its lowest site, eV": {"as an interstitial": {"r²SCAN": 4.0, "PBEsol": 3.41, "RPBE": 3.6, "optB86b-vdW": 3.46}, "by Ta vacancies": {"r²SCAN": 9.99, "PBEsol": 9.88, "RPBE": 9.29, "optB86b-vdW": 9.59}}, "lowest of these routes": {"r²SCAN": "as an interstitial", "PBEsol": "as an interstitial", "RPBE": "as an interstitial", "optB86b-vdW": "as an interstitial"}}, "C-rich": {"lowest of these sites": {"r²SCAN": "interstitial", "PBEsol": "interstitial", "RPBE": "interstitial", "optB86b-vdW": "interstitial"}, "each route's highest saddle over the guest on its lowest site, eV": {"as an interstitial": {"r²SCAN": 3.3, "PBEsol": 3.33, "RPBE": 3.22, "optB86b-vdW": 3.2}, "by Ta vacancies": {"r²SCAN": 7.1, "PBEsol": 7.8, "RPBE": 6.92, "optB86b-vdW": 7.34}}, "lowest of these routes": {"r²SCAN": "as an interstitial", "PBEsol": "as an interstitial", "RPBE": "as an interstitial", "optB86b-vdW": "as an interstitial"}}}, "run_times": ["r²SCAN relaxation of the perfect supercell, in our DFT code (108 atoms): 64 s on 16 vCPUs (AMD EPYC).", "r²SCAN single points at the full cutoff, on the fine mesh with a search for lower electronic states, and on the coarse mesh, in our DFT code (108 atoms): 641 s on 16 vCPUs (AMD EPYC).", "single points in PBEsol, RPBE, optB86b-vdW, in our DFT code (108 atoms): 114 s on 8 vCPUs (AMD EPYC).", "relaxations of a reference crystal or molecule in each functional, in our DFT code, 8 runs (1 to 8 atoms): 4 to 23 s each on 8 vCPUs (AMD EPYC).", "a search for single sites' forms with the learned potential PET-OMat-S 1.0, which only proposes structures, 2 runs (108 atoms): 46 to 75 s each on 4 vCPUs (AMD EPYC).", "r²SCAN relaxations of one site, in our DFT code, 2 runs (108 atoms): 120 to 121 s each on 8 vCPUs (AMD EPYC 9755).", "r²SCAN single points at the full cutoff, on the fine mesh with a search for lower electronic states, and on the coarse mesh, in our DFT code, 5 runs (108 to 109 atoms): 28 to 30 s each on one H100.", "single points in PBEsol, RPBE, optB86b-vdW, in our DFT code, 3 runs (108 to 109 atoms): 10 to 31 s each on one H100.", "a search for forms and paths with the learned potential PET-OMat-S 1.0, which only proposes structures, 2 runs (109 atoms): 496 to 592 s each on 8 vCPUs (Intel Xeon).", "a stretch of the search for the lowest path, which is many r²SCAN relaxations and elastic bands, in our DFT code, 2 runs (109 atoms): 94 to 225 s each on one H100.", "a search for forms and paths with the learned potential PET-MAD-S 1.6, which only proposes structures (109 atoms): 2,459 s on 8 vCPUs (AMD EPYC)."]}